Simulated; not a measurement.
{"conductor": "RuAl (CsCl type)", "boundary": "Σ5 (310)[001] symmetric tilt boundary", "disorientation_deg": 36.9, "guest": "Ag in place of Al", "series": ["The resistance that guests add to the Σ5 (310)[001] symmetric tilt boundary of RuAl (CsCl type)", "The resistance that Ag adds to conductors' grain boundaries"], "method": "Landauer transmission at zero bias between two semi-infinite perfect crystals, from plane-wave PAW DFT in our DFT code, in r²SCAN, PBEsol and LAK (the meta-GGA of Lebeda, Aschebrock and Kümmel), all on one structure. The junction's potential comes from a slab of 102 atoms, with about 15 Å or more of each crystal, k-points that span 38 Å or more, a Gaussian smearing of 0.1 eV and no search for lower electronic states. Each crystal's potential comes from a bulk run of its own. The plane waves fade out smoothly around 450 eV in r²SCAN, 360 eV in PBEsol and 570 eV in LAK. The conductance per area, G, is averaged over the electrons' energies at 300 K, with the atoms at rest, and is summed over 566 inequivalent k-points in r²SCAN, which the program refined. With G₁ and G₂ the perfect crystals' ballistic conductances, the specific resistance is 1/G − (1/G₁ + 1/G₂)/2, a formula that takes the arriving electrons' directions to be randomised. 1 fΩ m² is 10⁻¹⁵ Ω m². Those sizes and methods are of the cell with 3.55 guests per nm². The clean boundary has the same cutoffs, in its own repeat.", "structure_found_by": "The clean boundary is flat, ordered and at 0 K. 759 trials on interatomic potentials, ranked by the learned potential PET-MAD, proposed its forms, at the crystal's own composition. r²SCAN relaxed the best in a periodic bicrystal, whose boundaries are about 13 Å apart, and this is the lowest that ended soundly, or the simplest that ties with it. It was then set between two perfect crystals at r²SCAN's lattice, which were held at the offset of that bicrystal's grains, and r²SCAN relaxed the 18 Å between them again, in a slab with about 7 Å or more of each. At 1.18 guests per nm², a learned potential proposed the guest's sites, r²SCAN relaxed 7 of them, and the lowest sound one was taken. Each denser cell starts from that site in a smaller repeat, with no new search, so it needn't be the lowest form at its coverage, and whether it would form wasn't calculated. Every cell was relaxed as a bicrystal with guests at one of its two boundaries, whose grains could part and slide, and then between perfect crystals as the clean one was. The guests are an ordered array, and not a random one. The dilute guest had no moment over 0.1 μB, so no cell has spin.", "tests": "On 15 ordered grain boundaries in 11 conductors, 25 Å of each crystal in the slab changed the resistance by at most 0.5%. Relaxing a region about 10 Å thicker around each of those boundaries changed its resistance by at most 2%. As a second code, SIESTA with TBtrans repeated 200 of our smaller ordered boundaries in PBEsol, on the same structures and by the same formula. Of those, 95 had a guest, and 183 were drawn at random. It gave no result on 2 more. Our DFT code's whole resistance differed from SIESTA's by a median 1.3%, and by at most 20%. In seven null tests, in which the guest was the host's own atom in a shaken supercell, the resistance came within 1.5% of the clean boundary's, and our margin for a real change is twice that. Without the refined run, what the guests add in the main method moved by a median 0.2% of the clean boundary's resistance, and by at most 3%, in 51 cells of 19 cases. A null test at copper's coherent twin was then 3.6% off, so without that run the margin is 7% at a boundary that reflects under a tenth.", "lab_check": "We found no usable measurement of what a known amount of an impurity adds to a boundary's resistance. On elemental metals' clean boundaries this method missed its lab check, as in earlier studies, since real polycrystals resisted up to several times as much.", "the_dilute_site": {"about": "In r²SCAN, PBEsol and RPBE, on r²SCAN's structures, scaled to each method's lattice, at a fixed length and at 0 K. A negative energy favours the boundary over the guest's lowest such site in the bulk. In 20 tests, twice the area moved such an energy by about 0.04 eV on average (3 to 6% of the mean size), and by 0.2 eV at most. The lab check above isn't of these energies.", "sort": "in place of Al", "distance_from_the_boundary's_plane_A": 0.21, "segregation_energy_eV": {"r²SCAN": -1.67, "PBEsol": -1.58, "RPBE": -1.62}}, "by_coverage": [{"guests_per_nm2": 1.18, "guests'_spacing_along_their_rows_and_between_those_A": [8.9, 9.5], "doubts": ["Some of these results are doubtful; see the notes after them."], "results": {"r²SCAN": {"specific_resistance_fOhm_m2": 2.49, "conductance_per_fOhm_m2": 0.3074, "perfect_crystal's_ballistic_conductance_per_fOhm_m2": 1.31, "percent_of_channels_reflected": 76.5, "program's_estimate_of_the_k_sum's_error_in_the_conductance_percent": 0.6}, "PBEsol": {"specific_resistance_fOhm_m2": 2.3, "conductance_per_fOhm_m2": 0.3264, "perfect_crystal's_ballistic_conductance_per_fOhm_m2": 1.31, "percent_of_channels_reflected": 75.1, "program's_estimate_of_the_k_sum's_error_in_the_conductance_percent": 0.8}, "LAK": {"specific_resistance_fOhm_m2": 2.71, "conductance_per_fOhm_m2": 0.2875, "perfect_crystal's_ballistic_conductance_per_fOhm_m2": 1.3, "percent_of_channels_reflected": 77.9, "program's_estimate_of_the_k_sum's_error_in_the_conductance_percent": 0.6}}, "clean_boundary's_specific_resistance_fOhm_m2": {"r²SCAN": 2.39, "PBEsol": 2.24, "LAK": 2.57}, "added_resistance_fOhm_m2": {"r²SCAN": 0.1, "PBEsol": 0.06, "LAK": 0.14}, "added_as_percent_of_the_clean": {"r²SCAN": 4, "PBEsol": 3, "LAK": 5}, "agreement": "The change is within our margin of 3% in some of the methods.", "in_r²SCAN": {"guest's_neighbours_within_1.25_times_its_shortest_bonds_A": {"Al": [2.39, 2.58, 2.78, 2.98, 2.98], "Ru": [2.73, 2.73, 2.84, 2.84]}, "widening_over_the_clean_boundary_A": 0.02, "grains'_slide_from_the_start_A": 0.08, "largest_change_in_a_distance_under_3.5_A_from_the_start_A": 0.04, "guest's_Bader_charge_e": -0.52}, "notes_on_the_results": {"doubts": ["In r²SCAN and PBEsol and LAK this cell or the clean one lacks the second, refined self-consistent run, so their difference is less sure.", "In the transmission's longer slab r²SCAN leaves a force of 0.11 eV/Å on a relaxed atom."]}}, {"guests_per_nm2": 3.55, "guests'_spacing_along_their_rows_and_between_those_A": [3.0, 9.4], "doubts": ["Some of these results are doubtful; see the notes after them."], "results": {"r²SCAN": {"specific_resistance_fOhm_m2": 2.59, "conductance_per_fOhm_m2": 0.2984, "perfect_crystal's_ballistic_conductance_per_fOhm_m2": 1.31, "percent_of_channels_reflected": 77.2, "program's_estimate_of_the_k_sum's_error_in_the_conductance_percent": 0.9}, "PBEsol": {"specific_resistance_fOhm_m2": 2.37, "conductance_per_fOhm_m2": 0.319, "perfect_crystal's_ballistic_conductance_per_fOhm_m2": 1.31, "percent_of_channels_reflected": 75.7, "program's_estimate_of_the_k_sum's_error_in_the_conductance_percent": 0.8}, "LAK": {"specific_resistance_fOhm_m2": 2.87, "conductance_per_fOhm_m2": 0.2748, "perfect_crystal's_ballistic_conductance_per_fOhm_m2": 1.3, "percent_of_channels_reflected": 78.9, "program's_estimate_of_the_k_sum's_error_in_the_conductance_percent": 0.8}}, "clean_boundary's_specific_resistance_fOhm_m2": {"r²SCAN": 2.39, "PBEsol": 2.24, "LAK": 2.57}, "added_resistance_fOhm_m2": {"r²SCAN": 0.19, "PBEsol": 0.13, "LAK": 0.3}, "added_as_percent_of_the_clean": {"r²SCAN": 8, "PBEsol": 6, "LAK": 12}, "agreement": "All 3 methods with a value have it raise the resistance, by 6% to 12%.", "in_r²SCAN": {"guest's_neighbours_within_1.25_times_its_shortest_bonds_A": {"Al": [2.41, 2.53, 2.71], "Ru": [2.73, 2.73, 2.88, 2.88], "Ag": [2.98, 2.98]}, "widening_over_the_clean_boundary_A": 0.05, "grains'_slide_from_the_start_A": 0.26, "largest_change_in_a_distance_under_3.5_A_from_the_start_A": 0.15, "guest's_Bader_charge_e": -0.5}, "notes_on_the_results": {"doubts": ["The methods differ by more than twofold on what the guest adds, so its size is unsettled.", "In r²SCAN and PBEsol and LAK this cell or the clean one lacks the second, refined self-consistent run, so their difference is less sure.", "In the transmission's longer slab r²SCAN leaves a force of 0.12 eV/Å on a relaxed atom."]}}], "the_boundary": {"about": "In r²SCAN, for the clean boundary in the periodic bicrystal. A bond joins unlike atoms within 3.23 Å. An atom is disturbed if its neighbours lie, as a root mean square, over a tenth of the shortest bond from their places in either grain.", "lattice_constants_A": [2.983, 2.983, 2.983], "energy_J_m2": 1.424, "excess_volume_A3_per_A2": 0.25, "repeat's_area_A2": 28.1, "the_boundary's_plane_is": "no mirror or glide plane", "disturbed_atoms_per_nm2": 42.6, "net_bonds_missing_per_nm2": 21.3, "shortest_distances_A": {"bicrystal": {"Al–Al": 2.65, "Al–Ru": 2.41, "Ru–Ru": 2.57}, "bulk": {"Al–Al": 2.98, "Al–Ru": 2.58, "Ru–Ru": 2.98}}}, "structure_at_3.55_guests_per_nm2": {"guest's_place_among_the_atoms_between_counted_from_0": 19, "repeat_in_the_plane_A": [[2.983, 0.0, 0.0], [0.0, 9.4332, 0.0]], "lower_crystal": {"fills_the_heights_below_A": 3.131, "vectors_A": [[2.983, 0.0, 0.0], [0.0, 9.4332, 0.0], [0.0, -2.83, 0.9433]], "atoms_A": [["Ru", -1.491, 6.696, 4.545], ["Al", 0.001, 5.752, 6.432]]}, "atoms_between_A": [["Al", 0.001, 4.804, 3.607], ["Ru", 1.492, 0.09, 3.597], ["Al", 0.001, 1.974, 4.548], ["Ru", 1.492, 6.703, 4.53], ["Al", 0.001, 8.582, 5.493], ["Ru", 1.492, 3.857, 5.502], ["Al", 0.001, 5.786, 6.386], ["Ru", 1.492, 1.031, 6.441], ["Al", 0.001, 2.87, 7.404], ["Ru", 1.492, 7.648, 7.386], ["Ru", 1.492, 4.809, 8.229], ["Al", 0.001, 0.121, 8.333], ["Al", 0.001, 6.602, 9.264], ["Ru", 1.492, 1.981, 9.39], ["Al", 0.001, 3.955, 9.996], ["Ru", 1.492, 8.446, 10.135], ["Al", 0.001, 0.809, 11.093], ["Ru", 1.492, 5.628, 11.259], ["Ru", 0.001, 3.045, 12.232], ["Ag", 0.001, 7.84, 12.341], ["Ru", 1.492, 1.068, 13.257], ["Al", 0.0, 5.521, 13.359], ["Ru", 1.492, 3.75, 14.221], ["Al", 0.0, 8.749, 14.578], ["Ru", 1.492, 6.728, 15.066], ["Al", 0.0, 1.967, 15.25], ["Al", 0.0, 4.882, 16.151], ["Ru", 1.492, 0.165, 16.29], ["Ru", 1.492, 2.998, 17.089], ["Al", 0.0, 7.64, 17.086], ["Ru", 1.492, 5.814, 18.036], ["Al", 0.0, 1.149, 18.127], ["Al", 0.0, 3.936, 18.991], ["Ru", 1.492, 8.641, 18.993], ["Al", 0.0, 6.756, 19.94], ["Ru", 1.492, 2.062, 19.971], ["Al", 0.0, 0.16, 20.885], ["Ru", 1.492, 4.878, 20.892]], "upper_crystal": {"fills_the_heights_above_A": 21.363, "vectors_A": [[-2.983, 0.0, 0.0], [0.0, -9.4332, 0.0], [0.0, 2.83, 0.9433]], "atoms_A": [["Ru", 1.492, 2.996, 17.118], ["Al", 0.0, 3.939, 19.005]]}}, "run_times": ["r²SCAN relaxation between two leads, in our DFT code (66 atoms): 15 s on one H200.", "r²SCAN relaxation of a bicrystal and its third vector, in our DFT code (156 atoms): 239 s on 32 vCPUs (AMD EPYC 9755).", "r²SCAN relaxation of a bicrystal and its third vector, in our DFT code (156 atoms): 15 s on one H200.", "r²SCAN relaxation between two leads, in our DFT code, 2 runs (66 to 198 atoms): 45 to 204 s each on 32 vCPUs (AMD EPYC).", "r²SCAN transmission in our DFT code, 2 runs (102 to 306 atoms): 42 to 273 s each on one H100.", "PBEsol transmission in our DFT code (306 atoms): 220 s on one H100.", "LAK transmission in our DFT code (306 atoms): 307 s on one H100.", "PBEsol transmission in our DFT code, 2 runs (102 atoms): 696 to 1,005 s each on 32 vCPUs (AMD EPYC 9755, Intel Xeon).", "LAK transmission in our DFT code, 2 runs (102 atoms): 1,128 to 1,619 s each on 32 vCPUs (Intel Xeon).", "r²SCAN relaxation of a bicrystal and its third vector, in our DFT code, 2 runs (52 atoms): 48 to 92 s each on 16 vCPUs (AMD EPYC, AMD EPYC 9755).", "r²SCAN transmission in our DFT code (102 atoms): 1,047 s on 32 vCPUs (AMD EPYC 9755)."]}